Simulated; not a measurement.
{"material": "amorphous La₂O₃", "defect": "interstitial Mg", "method": "These results are calculated by density functional theory, in the hybrid HSE06 unless a key names another functional. The film is modelled by 6 periodic cells, with no surface, which were chosen from 9 for a low energy and a wide gap. First the learned potential PET-MAD-S 1.6 quenched them from the melt at about 400 K/ps, with springs to keep hot anions from pairing. r²SCAN then aged each by keeping whichever of over 100 local disturbances lowered it, and r²SCAN+rVV10 relaxed it to zero stress. Plain r²SCAN then relaxed its atoms once more. Each site is a random hollow of a cell. The film only relaxes about the defect, and isn't melted or annealed with it, so an impurity that was there during growth may be bonded otherwise. The search can move the defect by a bond or more, and to another place at each charge. Our plane-wave PAW DFT code relaxed each charge at fixed volume and spin, first in r²SCAN (500 eV) from distorted starts and from the neighbouring charges' structures, and then in HSE06 (450 eV) from the best of those, at Γ. Spin–orbit coupling and zero-point motion are left out. Charged cells have Kumagai and Oba's correction, and vertical levels that of Gake et al., both in our own code, with the film's dielectric constants from perturbation theory in r²SCAN, at Γ in one to three of its cells. A carrier that is trapped away from the defect gets a point charge of its own, even in a neutral cell. Where such a neutral has one pair and no spin, the defect's point charge is shifted by the dipole of the ions' moves. With a distant carrier the correction is rough, and can be off by more than the error stated below.", "known_error": "In our tests, mostly on vacancies, H and main-group guests in oxides and nitrides, a site's thermodynamic level in HSE06 moved by 0.05 eV in VASP at the same structures (root mean square), by 0.2 in a cell four times as large, and by 0.2 with 60% more starts, which moved a mean of six sites by 0.1. Most hardly moved, and a few by 1 eV or more. Those starts moved HSE06's vertical levels by 0.4 eV, and formation energies in both HSE06 and r²SCAN by 0.2, apart from two sites in Si₃N₄. Where we compared them, HSE06's gaps of such cells lay from about 1.5 eV under measured ones (SiO₂ and AlN) to about 1 over (Nb₂O₅), so whether a level near an edge is in a real film's gap isn't settled.", "check_against_measurements": "In HSE06, eleven vertical levels in amorphous oxides were 0.9 eV from measured absorption, photoemission and detrapping energies (root mean square), which misses our bar of 0.6, though an absorption also has the attraction that these leave out. The error in a change was 1.2 eV, against 2.1 for predicting none. HSE06's thermodynamic levels in two silicate glasses failed against redox potentials in melts: under 80% of pairs were in order, and changes were worse than predicting none. A melt compensates each charge and these cells don't, and the errors follow the defect's charge, by about 1 eV for each unit.", "definitions": "A level is the Fermi level at which two relaxed charges are equal in energy, whatever barrier lies between them. A vertical level keeps the atoms of its first charge, and has no attraction between electron and hole. Each method's edges are its own highest filled and lowest empty levels of the same cell with nothing added. They can be tail states, and they and the film's own traps can lie on the miscoordinated atoms that a fast quench leaves. U is the level at which a charge gains an electron less that at which it loses one. It is given only at sites where every carrier is on or beside the defect, and the spin on the Mg changes in both steps with no bond between anions made or broken, so its mean needn't be the difference of the mean levels. A carrier counts as spread if under about half of it lies in a sphere of 15 atoms' volume. So small a cell can't hold a shallow, hydrogen-like state. A state with no unpaired electron is spin-restricted. Each method has its own state of each charge, which is the lowest that it found before any correction, except that one with a spread carrier has to be 0.7 eV lower to count, and one with a carrier trapped elsewhere 0.5 eV. Charges that weren't tried can be lower, as the film itself can trap further carriers. A bond is any contact within 0.45 Å of the covalent radii's sum that no third atom bridges at over 80°. But two cations, or two anions, that have two N or O neighbours in common count as bonded only if they share a filled orbital near the gap. Formation energies have the Fermi level at the method's own valence edge, and exchange atoms with hcp Mg. They leave out what the glass itself gained, where undoing the defect shows a gain. If the Mg held all the change, its formal valence would be the charge. An atom's spin or share is that in its Voronoi cell. Where a state lists contacts between the film's cations, two that have an N or O neighbour in common appear only if they share a filled orbital near the gap. A real bond can be missing from that list.", "charges_tried": ["+2", "+1", "0"], "site": "4 of 6", "place_angstrom": [11.09, 7.76, 3.88], "the_host_cells_atoms_by_number_of_bonds_in_r2scan": {"La": {"5": 1, "6": 29, "7": 12}, "O": {"3": 2, "4": 48, "5": 13}}, "structure_before_relaxing_made_from_the_r2scan_host": {"lattice_angstrom": [[11.757, 0.444, 0.135], [0.454, 12.668, -0.64], [0.139, -0.635, 12.331]], "positions_angstrom": {"La1": [8.71, 5.43, 1.19], "La2": [9.55, 11.95, 7.87], "La3": [7.86, 2.36, 2.75], "La4": [1.95, 3.36, 6.98], "La5": [11.93, 8.4, 2.04], "La6": [4.25, 1.99, 0.21], "La7": [7.84, 1.66, 11.31], "La8": [10.74, 0.7, 5.07], "La9": [5.92, 7.7, 11.26], "La10": [7.96, 8.59, 8.49], "La11": [1.58, 0.22, 9.69], "La12": [5.89, 8.88, 5.01], "La13": [4.77, 3.44, 4.09], "La14": [8.48, 4.96, 9.33], "La15": [11.64, 6.86, 7.69], "La16": [9.58, 9.23, 5.08], "La17": [0.75, 4.05, 10.49], "La18": [1.77, 1.39, 3.23], "La19": [6.97, 2.6, 7.31], "La20": [8.02, 5.66, 5.15], "La21": [7.64, 12.29, 4.85], "La22": [10.27, 7.35, 11.23], "La23": [2.16, 4.77, 1.53], "La24": [5.25, -0.96, 9.1], "La25": [11.74, 10.65, 10.45], "La26": [5.3, 6.48, 2.18], "La27": [1.14, 10.42, 6.13], "La28": [3.4, 10.69, 11.77], "La29": [4.45, 4.34, 10.56], "La30": [5.99, 12.09, 1.92], "La31": [3.02, 10.23, 2.89], "La32": [3.41, 8.79, 8.27], "La33": [8.03, 10.83, 11.3], "La34": [2.44, 7.03, 4.78], "La35": [10.4, 11.67, 1.53], "La36": [8.1, 8.89, 1.88], "La37": [10.56, 2.59, 7.92], "La38": [-0.41, 4.47, 4.18], "La39": [3.42, 0.09, 6.18], "La40": [2.16, 7.85, -0.99], "La41": [11.33, 1.46, 12.9], "La42": [5.42, 6.02, 7.64], "O43": [1.22, 5.28, 5.9], "O44": [2.26, 9.37, 10.19], "O45": [12.27, 3.6, 2.28], "O46": [11.42, 0.79, 2.72], "O47": [8.13, 8.54, 11.21], "O48": [9.83, 7.42, 1.35], "O49": [8.14, 11.16, 1.25], "O50": [3.04, 2.19, 5.17], "O51": [7.15, 7.37, 3.6], "O52": [9.23, 4.46, 3.45], "O53": [9.61, 6.99, 8.87], "O54": [2.68, 3.68, -0.59], "O55": [0.21, 11.49, 8.22], "O56": [11.57, 2.82, 5.55], "O57": [4.14, 5.89, 12.44], "O58": [7.67, 10.12, 3.98], "O59": [8.8, 4.18, 7.06], "O60": [11.78, 2.26, 10.63], "O61": [3.45, 11.12, 7.32], "O62": [9.78, 4.99, 11.3], "O63": [6.14, 4.03, 8.84], "O64": [3.19, -0.22, 2.12], "O65": [0.87, 6.11, 3.08], "O66": [4.05, 6.95, 9.64], "O67": [11.14, 9.86, 0.01], "O68": [1.39, 9.01, 4.0], "O69": [4.2, 7.62, 6.37], "O70": [7.09, 7.39, 6.56], "O71": [13.69, 14.31, 7.12], "O72": [5.5, 10.52, 0.1], "O73": [5.76, 9.51, 9.17], "O74": [6.49, 4.34, 2.66], "O75": [6.12, 1.35, 4.09], "O76": [7.22, -0.28, 10.12], "O77": [0.99, 5.61, 12.44], "O78": [6.4, 1.03, 0.96], "O79": [5.87, 2.76, 11.55], "O80": [8.88, 1.02, 6.71], "O81": [3.78, -0.25, 10.81], "O82": [12.29, 7.08, 9.96], "O83": [5.61, 0.5, 7.2], "O84": [6.84, 6.63, 9.42], "O85": [1.34, 8.31, 6.98], "O86": [6.98, 7.05, 0.62], "O87": [3.42, 2.74, 2.22], "O88": [8.81, 0.43, 3.86], "O89": [9.71, -0.54, 12.38], "O90": [10.12, 6.95, 5.48], "O91": [10.69, 11.2, 5.74], "O92": [6.01, 4.39, 5.95], "O93": [0.95, -0.69, 11.87], "O94": [3.63, 5.39, 3.43], "O95": [8.66, 2.35, 9.26], "O96": [4.29, 8.31, 3.43], "O97": [7.96, 10.53, 6.83], "O98": [9.0, 3.03, 0.78], "O99": [5.02, 11.23, 4.12], "O100": [2.27, 9.46, 0.83], "O101": [10.22, 9.7, 2.94], "O102": [9.67, 10.15, 9.38], "O103": [11.62, 4.51, 8.41], "O104": [2.73, 4.11, 9.02], "O105": [1.92, 11.98, 4.32], "Mg106": [11.09, 7.76, 3.88]}}, "gap_in_hse06_ev": 4.81, "gap_in_r2scan_ev": 3.78, "levels": [{"charges": "+2/+1", "above_valence_edge_in_hse06_ev": 3.85, "below_conduction_edge_in_hse06_ev": 0.97, "above_valence_edge_in_r2scan_ev": 3.09, "notes_on_hse06": ["Here a carrier lies mainly on the film's atoms beyond the defect's first neighbours at charge +1, in a trap that the film has anyway or that the defect made."]}, {"charges": "+1/0", "above_valence_edge_in_hse06_ev": 4.1, "below_conduction_edge_in_hse06_ev": 0.71, "above_valence_edge_in_r2scan_ev": 3.41, "notes_on_hse06": ["Here a carrier lies mainly on the film's atoms beyond the defect's first neighbours at charge +1 and 0, in a trap that the film has anyway or that the defect made."]}], "states_in_hse06": [{"charge": "+2", "unpaired_electrons": 0, "lowest_of_the_charges_tried_at_fermi_levels": "below 3.85 eV", "formation_energy_in_r2scan_ev": -4.77, "correction_included_in_hse06_ev": 0.41, "bonds_of_the_added_Mg": "O at 1.92, O at 1.94, O at 1.97, O at 1.98 Å", "other_minima": [{"uncorrected_energy_over_this_in_hse06_ev": 0.28, "unpaired_electrons": 0}], "unpaired_electrons_tried_in_either_method": [0], "starts": {"HSE06": 2, "r²SCAN": 8}, "largest_force_ev_per_angstrom": 0.021, "relaxed_positions_of_atoms_that_moved_over_0.15_angstrom": {"La3": [7.86, 1.58, 2.33], "La4": [2.06, 3.51, 7.17], "La5": [11.97, 8.14, 1.26], "La6": [4.32, 1.71, 0.26], "La7": [8.07, 1.92, 11.1], "La8": [10.72, 0.54, 5.01], "La10": [7.9, 8.74, 8.42], "La11": [1.45, 0.17, 9.82], "La13": [4.92, 3.34, 3.96], "La14": [8.57, 5.03, 8.98], "La16": [9.28, 9.42, 5.29], "La17": [0.27, 3.88, 10.5], "La18": [1.84, 1.37, 3.38], "La20": [7.81, 5.61, 4.86], "La22": [9.74, 7.36, 11.06], "La23": [2.29, 4.55, 1.39], "La24": [5.3, -0.76, 9.27], "La25": [11.93, 10.05, 10.05], "La26": [5.33, 6.56, 2.04], "La27": [1.11, 10.41, 6.35], "La28": [3.03, 10.52, 12.02], "La29": [4.58, 4.07, 10.58], "La30": [5.87, 11.56, 1.91], "La31": [2.79, 10.2, 3.07], "La32": [3.58, 8.98, 8.31], "La33": [8.41, 10.93, 11.37], "La34": [2.76, 6.8, 4.7], "La35": [10.76, 11.38, 1.54], "La36": [8.28, 8.78, 1.97], "La37": [10.56, 2.72, 7.49], "La38": [-0.24, 4.42, 4.09], "La40": [2.25, 7.23, -1.7], "La41": [11.3, 1.26, 13.09], "La42": [5.54, 6.11, 7.59], "O44": [2.52, 8.94, 10.42], "O46": [11.62, 0.63, 2.79], "O47": [7.87, 8.75, 10.9], "O48": [9.9, 7.32, 1.0], "O49": [8.07, 10.89, 1.24], "O50": [3.13, 2.26, 5.32], "O51": [7.02, 7.47, 3.52], "O52": [9.51, 5.24, 3.39], "O53": [9.6, 7.1, 8.62], "O54": [2.93, 3.42, -0.57], "O56": [11.55, 2.74, 5.34], "O57": [4.26, 5.76, 12.21], "O58": [7.56, 10.2, 3.91], "O59": [8.77, 4.21, 6.71], "O60": [11.74, 2.14, 10.99], "O61": [3.34, 11.32, 7.45], "O62": [9.63, 4.83, 11.05], "O64": [3.12, -0.32, 2.26], "O65": [0.86, 6.4, 3.02], "O66": [4.27, 6.93, 9.36], "O67": [10.54, 9.97, -0.27], "O68": [1.53, 8.85, 4.56], "O70": [7.18, 7.51, 6.4], "O71": [13.51, 14.65, 7.39], "O72": [4.96, 10.05, 0.45], "O73": [5.74, 9.67, 8.94], "O74": [6.68, 4.6, 2.78], "O76": [7.36, -0.13, 10.22], "O77": [1.16, 5.25, 12.24], "O78": [6.28, 0.57, 1.0], "O79": [6.0, 2.56, 11.59], "O80": [8.84, 1.03, 6.56], "O81": [3.63, -0.42, 10.97], "O82": [11.94, 7.42, 10.17], "O84": [6.98, 6.66, 9.34], "O85": [1.2, 8.63, 7.81], "O86": [7.06, 7.17, 0.54], "O87": [3.49, 2.61, 2.22], "O88": [8.9, 0.11, 3.78], "O89": [9.49, -0.27, 13.06], "O90": [10.64, 7.61, 5.64], "O93": [0.66, -1.08, 11.79], "O94": [3.71, 5.29, 3.21], "O95": [8.74, 2.41, 9.0], "O97": [7.94, 10.72, 6.83], "O99": [4.87, 11.17, 4.25], "O100": [1.41, 9.81, 1.24], "O101": [10.48, 9.3, 3.07], "O103": [11.43, 4.62, 8.36], "O104": [2.47, 4.52, 9.27], "O105": [1.87, 11.93, 4.51], "Mg106": [11.73, 8.26, 4.2]}}, {"charge": "+1", "unpaired_electrons": 1, "carriers": "some trapped elsewhere in the film", "lowest_of_the_charges_tried_at_fermi_levels": "above 3.85 eV and below 4.10 eV", "formation_energy_in_r2scan_ev": -1.68, "correction_included_in_hse06_ev": 0.26, "bonds_of_the_added_Mg": "O at 1.92, O at 1.93, O at 1.97, O at 1.97 Å", "atoms_with_most_spin": [{"atom": "La4", "spin": 0.17, "from_the_added_atom_angstrom": 5.8, "bonds": "O at 2.22, O at 2.32, O at 2.40, O at 2.47, O at 3.01 Å"}, {"atom": "La29", "spin": 0.14, "from_the_added_atom_angstrom": 8.0, "bonds": "O at 2.30, O at 2.32, O at 2.41, O at 2.45, O at 2.59, O at 3.17 Å"}, {"atom": "O83", "spin": 0.1, "from_the_added_atom_angstrom": 7.8, "bonds": "La at 2.40, La at 2.42, La at 2.43, La at 2.48 Å"}], "other_minima": [{"uncorrected_energy_over_this_in_hse06_ev": 0.64, "unpaired_electrons": 1}], "unpaired_electrons_tried_in_either_method": [1], "starts": {"HSE06": 2, "r²SCAN": 14}, "largest_force_ev_per_angstrom": 0.003, "relaxed_positions_of_atoms_that_moved_over_0.15_angstrom": {"La2": [9.58, 12.13, 7.89], "La3": [7.82, 1.61, 2.32], "La4": [2.07, 3.42, 7.19], "La5": [11.93, 8.15, 1.23], "La6": [4.26, 1.72, 0.27], "La7": [8.0, 2.01, 11.08], "La8": [10.75, 0.55, 5.03], "La10": [7.87, 8.83, 8.44], "La11": [1.42, 0.23, 9.83], "La13": [4.89, 3.32, 3.97], "La14": [8.58, 5.1, 8.94], "La15": [11.7, 6.99, 7.73], "La16": [9.33, 9.36, 5.34], "La17": [0.19, 3.88, 10.48], "La18": [1.82, 1.39, 3.39], "La20": [7.76, 5.58, 4.84], "La22": [9.68, 7.41, 11.05], "La23": [2.25, 4.57, 1.38], "La24": [5.22, -0.65, 9.3], "La25": [11.9, 10.07, 10.06], "La26": [5.28, 6.53, 2.02], "La27": [1.13, 10.44, 6.35], "La28": [2.99, 10.54, 12.02], "La29": [4.48, 3.99, 10.49], "La30": [5.82, 11.6, 1.9], "La31": [2.79, 10.17, 3.06], "La32": [3.58, 9.01, 8.32], "La33": [8.38, 10.98, 11.39], "La34": [2.76, 6.78, 4.73], "La35": [10.73, 11.39, 1.56], "La36": [8.25, 8.8, 1.98], "La37": [10.47, 2.78, 7.44], "La38": [-0.25, 4.47, 4.1], "La40": [2.23, 7.23, -1.69], "La41": [11.27, 1.28, 13.11], "La42": [5.55, 6.13, 7.61], "O44": [2.51, 8.95, 10.42], "O46": [11.63, 0.61, 2.8], "O47": [7.81, 8.81, 10.94], "O48": [9.85, 7.34, 0.99], "O49": [8.02, 10.93, 1.28], "O50": [3.11, 2.2, 5.31], "O51": [6.98, 7.43, 3.48], "O52": [9.48, 5.24, 3.39], "O53": [9.6, 7.23, 8.59], "O54": [2.84, 3.4, -0.56], "O56": [11.54, 2.77, 5.3], "O57": [4.2, 5.72, 12.2], "O59": [8.65, 4.23, 6.68], "O60": [11.71, 2.14, 11.06], "O61": [3.32, 11.35, 7.42], "O62": [9.54, 4.85, 11.07], "O64": [3.11, -0.28, 2.24], "O65": [0.87, 6.41, 2.99], "O66": [4.25, 6.93, 9.35], "O67": [10.49, 9.98, -0.24], "O68": [1.55, 8.86, 4.57], "O70": [7.2, 7.52, 6.38], "O71": [13.17, 14.8, 7.5], "O72": [4.9, 10.03, 0.48], "O73": [5.7, 9.77, 8.91], "O74": [6.65, 4.54, 2.79], "O75": [6.16, 1.21, 4.0], "O76": [7.33, -0.07, 10.21], "O77": [1.1, 5.24, 12.23], "O78": [6.26, 0.6, 0.98], "O79": [5.92, 2.58, 11.59], "O80": [8.84, 1.04, 6.56], "O81": [3.56, -0.48, 11.04], "O82": [11.9, 7.48, 10.23], "O84": [6.99, 6.76, 9.34], "O85": [1.19, 8.65, 7.82], "O86": [7.01, 7.18, 0.53], "O88": [8.93, 0.17, 3.77], "O89": [9.46, -0.26, 13.11], "O90": [10.72, 7.54, 5.61], "O92": [5.83, 4.39, 5.88], "O93": [0.62, -1.06, 11.79], "O94": [3.69, 5.28, 3.23], "O95": [8.7, 2.43, 8.99], "O96": [4.17, 8.21, 3.37], "O97": [8.05, 10.69, 6.83], "O99": [4.88, 11.1, 4.18], "O100": [1.37, 9.8, 1.25], "O101": [10.48, 9.28, 3.06], "O102": [9.66, 10.3, 9.34], "O103": [11.16, 4.72, 8.42], "O104": [2.28, 4.62, 9.27], "O105": [1.91, 11.94, 4.51], "Mg106": [11.76, 8.28, 4.17]}}, {"charge": "0", "unpaired_electrons": 0, "carriers": "some trapped elsewhere in the film", "lowest_of_the_charges_tried_at_fermi_levels": "above 4.10 eV", "formation_energy_in_r2scan_ev": 1.73, "correction_included_in_hse06_ev": 0.02, "bonds_of_the_added_Mg": "O at 1.92, O at 1.93, O at 1.97, O at 1.97 Å", "trapped_pairs": [{"what": "a pair of electrons", "mainly_on": [{"atom": "La4", "share": 0.16, "from_the_added_atom_angstrom": 5.9, "bonds": "O at 2.21, O at 2.35, O at 2.42, O at 2.50, O at 3.11 Å"}, {"atom": "La29", "share": 0.14, "from_the_added_atom_angstrom": 8.0, "bonds": "O at 2.29, O at 2.33, O at 2.40, O at 2.56, O at 2.66, O at 3.15 Å"}, {"atom": "La24", "share": 0.1, "from_the_added_atom_angstrom": 8.4, "bonds": "O at 2.29, O at 2.36, O at 2.42, O at 2.43, O at 2.76 Å"}]}], "other_minima": [{"uncorrected_energy_over_this_in_hse06_ev": 0.05, "unpaired_electrons": 2}], "unpaired_electrons_tried_in_either_method": [0, 2], "starts": {"HSE06": 2, "r²SCAN": 21}, "largest_force_ev_per_angstrom": 0.008, "relaxed_positions_of_atoms_that_moved_over_0.15_angstrom": {"La2": [9.58, 12.17, 7.89], "La3": [7.81, 1.63, 2.31], "La4": [2.09, 3.39, 7.21], "La5": [11.91, 8.15, 1.21], "La6": [4.25, 1.75, 0.23], "La7": [7.97, 2.08, 11.05], "La8": [10.76, 0.55, 5.02], "La10": [7.85, 8.87, 8.45], "La11": [1.43, 0.25, 9.81], "La13": [4.87, 3.31, 3.97], "La14": [8.59, 5.14, 8.93], "La15": [11.72, 6.98, 7.75], "La16": [9.35, 9.33, 5.37], "La17": [0.15, 3.88, 10.48], "La19": [6.78, 2.62, 7.27], "La20": [7.74, 5.56, 4.84], "La22": [9.65, 7.43, 11.05], "La23": [2.25, 4.59, 1.37], "La24": [5.2, -0.6, 9.29], "La25": [11.89, 10.08, 10.05], "La26": [5.26, 6.53, 2.01], "La27": [1.13, 10.45, 6.35], "La28": [2.98, 10.54, 12.01], "La29": [4.47, 3.97, 10.42], "La30": [5.8, 11.64, 1.9], "La31": [2.78, 10.17, 3.05], "La32": [3.58, 9.01, 8.32], "La33": [8.36, 11.02, 11.39], "La34": [2.76, 6.78, 4.74], "La35": [10.72, 11.39, 1.57], "La36": [8.24, 8.82, 1.99], "La37": [10.43, 2.81, 7.4], "La38": [-0.25, 4.49, 4.09], "La40": [2.22, 7.23, -1.68], "La41": [11.25, 1.28, 13.11], "La42": [5.56, 6.14, 7.61], "O43": [1.36, 5.23, 5.94], "O44": [2.5, 8.95, 10.42], "O46": [11.63, 0.6, 2.78], "O47": [7.78, 8.84, 10.95], "O48": [9.82, 7.35, 0.98], "O49": [8.0, 10.95, 1.3], "O51": [6.96, 7.42, 3.46], "O52": [9.48, 5.24, 3.38], "O53": [9.61, 7.29, 8.58], "O54": [2.84, 3.43, -0.56], "O56": [11.51, 2.77, 5.25], "O57": [4.15, 5.76, 12.22], "O59": [8.62, 4.25, 6.68], "O60": [11.73, 2.14, 11.07], "O61": [3.3, 11.34, 7.4], "O62": [9.5, 4.84, 11.08], "O63": [6.32, 4.12, 8.89], "O64": [3.09, -0.28, 2.24], "O65": [0.88, 6.42, 2.98], "O66": [4.24, 6.91, 9.35], "O67": [10.46, 9.99, -0.23], "O68": [1.56, 8.86, 4.57], "O70": [7.21, 7.53, 6.37], "O71": [13.1, 14.81, 7.49], "O72": [4.89, 10.04, 0.48], "O73": [5.68, 9.79, 8.9], "O74": [6.65, 4.52, 2.79], "O75": [6.14, 1.19, 3.98], "O76": [7.3, -0.03, 10.21], "O77": [1.06, 5.23, 12.23], "O78": [6.24, 0.63, 0.97], "O80": [8.84, 1.04, 6.54], "O81": [3.54, -0.5, 11.06], "O82": [11.87, 7.51, 10.27], "O83": [5.74, 0.36, 7.13], "O84": [6.99, 6.8, 9.33], "O85": [1.18, 8.65, 7.82], "O86": [6.99, 7.2, 0.53], "O88": [8.94, 0.19, 3.75], "O89": [9.45, -0.25, 13.12], "O90": [10.76, 7.51, 5.6], "O92": [5.83, 4.38, 5.87], "O93": [0.6, -1.07, 11.78], "O94": [3.69, 5.27, 3.24], "O95": [8.71, 2.39, 8.96], "O96": [4.16, 8.21, 3.36], "O97": [8.09, 10.69, 6.84], "O99": [4.89, 11.09, 4.16], "O100": [1.35, 9.79, 1.26], "O101": [10.47, 9.27, 3.06], "O102": [9.64, 10.35, 9.36], "O103": [11.08, 4.75, 8.43], "O104": [2.17, 4.67, 9.27], "O105": [1.91, 11.94, 4.51], "Mg106": [11.77, 8.28, 4.16]}}]}